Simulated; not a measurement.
{"formula": "Co3ZnAl4", "space_group": "P4/mmm", "property": "magnetocrystalline anisotropy and orbital moments", "method": {"name": "r²SCAN with spin–orbit coupling, in the projected form, by second variation, summed by tetrahedra", "program": "dft", "known_error": "On 20 ferromagnetic metals in our tests, given their measured structures and orders, it had the measured easy direction for 16 and the anisotropy constant within a factor of two for 10, but another order can reverse its sign. r²SCAN has no unique form for spins that can tilt. On 60 random magnets with small cells, in the DFT code but with smearing, older PAW data and coarser k-meshes, the spin–orbit part in its multicollinear form, which we trust less, differed from the projected form's by a median of 21%, and had the other sign for 6. In the projected form, second variation came within 10% of self-consistent runs for 56 of the 58 of those that had both."}, "notes": ["The anisotropy is for 0 K, and includes the dipolar energy. We haven't tested the orbital moments against measurements.", "The remaining notes are on the crystal's structure and ground state.", "r²SCAN puts the magnetic metals Cr, Fe and Co too low in energy beside many of their compounds, so one that has been made can seem unstable, most of all where that element is among its competing phases.", "r²SCAN can give a metal moments that are too large, or that the real one lacks, and can choose the wrong order."], "structure": {"cell": {"a": 2.894, "c": 11.676}, "sites": [["Co", "1a", 0, 0, 0], ["Co", "2g", 0, 0, 0.2422], ["Zn", "1b", 0, 0, 0.5], ["Al", "2h", 0.5, 0.5, 0.1183], ["Al", "2h", 0.5, 0.5, 0.352]], "relaxed_in": "r²SCAN", "starting_structure": "a calculated one from the Alexandria database"}, "values": {"anisotropy_constant_MJ_per_m3": 0.034, "anisotropy_energy_meV_per_magnetic_atom": 0.0069, "easy_axis": "c", "direction_is_clear_of_the_k_point_error": true, "orbital_moments_μB": {"spins along c": {"Co1": 0.021, "Co2": 0.025}, "spins along a": {"Co1": 0.021, "Co2": 0.026}}}, "ground_state": {"method": "r²SCAN", "program": "dft", "energy_above_hull_meV_per_atom": 44, "magnetic_order": "antiferromagnetic"}, "notes_on_the_results": {"notes": ["In the calculated order, spins are opposed in all of the Co1–Co2 pairs at 2.83 Å and in none of the Co1–Co1 pairs at 2.89 Å. An element's sites are numbered as they come in the structure. The real crystal's pattern can be another.", "Spin–orbit coupling is added to the collinear state by second variation. In r²SCAN the spin moments within atomic spheres are Co1 ±0.61, Co2 ±0.87 μB.", "The easy axis is c. Spins at right angles to it, along a, cost 0.0069 meV per magnetic atom more, so K = 0.0341 MJ/m³, to within about 0.0041 from the k-points and how they are summed.", "In meV per magnetic atom, the energy along a less that along c is made of +0.0124 from spin–orbit coupling in second variation with smearing, +0.0011 from removing the smearing and −0.0065 from the dipolar fields between the atoms (without a sample's shape). Half the change in each element's spin–orbit energy is Co +0.0132, Zn −0.0016, Al +0.0006. That splits what two elements cause together equally between them, and would add up to the first part if second order were exact.", "Orbital moments are means over a site's atoms, projected on orthogonalised (Löwdin) atomic orbitals, in second variation, and positive where parallel to the atom's spin.", "The dipolar part is summed over the spin density of the run without spin–orbit coupling. It leaves out each atom's field on itself, taking an atom to be all the points that lie nearest to it. With touching spheres as the atoms, it would be −0.0060 meV per magnetic atom, in place of −0.0065.", "In its projected form, r²SCAN sees the spin density only along the direction that is being tested, so a tilt of the spins away from that direction has no exchange field.", "The finest k-mesh has 1,568 points. The directions' energies are summed on it by tetrahedra, which have no smearing but converge more slowly with the k-mesh. The density, the spin and orbital moments and the elements' shares have a Gaussian smearing of 0.1 eV. The PAW data and the cutoff, of 561 eV, are the defaults of the DFT code."]}, "run_times": {"this_property": ["r²SCAN single point (16 atoms, 196 k-points, spin-polarised): 28 s on 4 vCPUs (Intel Xeon).", "NumPy and SciPy, dipolar sum over the spin density: 11 s on 4 vCPUs (Intel Xeon).", "r²SCAN single point with force-theorem magnetic anisotropy, continued from the converged state, 2 runs (16 atoms, 196 k-points, spin-polarised): 3.2 min and 7.6 min (1,568-point k-mesh for the non-self-consistent bands) on 4 vCPUs (Intel Xeon).", "Together these used 46 vCPU-minutes."]}}